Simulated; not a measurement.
{"formula": "K4Sm3NpS8", "space_group": "R-3m", "property": "effective masses", "method": {"name": "r²SCAN+rVV10 without spin–orbit coupling or phonons, as the bare bands' conductivity masses, averaged over each edge's carriers at 300 K", "program": "Our DFT code and BoltzTraP2 26.3.1", "known_error": "We have no test on magnets or on f bands, whose masses depend strongly on the functional."}, "notes": ["A carrier's mass is the harmonic mean over directions.", "The distance to the next band is the least at one k-point, among the states within 0.1 eV of the edge.", "A density-of-states mass is that of one band with both spins which would hold as many carriers.", "Real 4f levels, which are left out, can lie within the gap, and then take the place of a band edge.", "Spin–orbit coupling splits a degenerate valence top, and can make the holes' density-of-states mass lighter.", "The moments are held in their order, which a real crystal may have lost at 300 K. Another order, even of nearly the same energy, can halve or double a heavy mass.", "The calculated cell is nearly 4 copies of a smaller one. That folds the bands, so the next band can be the same one, brought from another wavevector.", "In reality an actinide's 5f bands are much changed by spin–orbit coupling and by correlation, which are left out, so the figures for any edge that is made of them are only a rough guide.", "The remaining notes are on the crystal's structure and ground state.", "Sm is calculated as trivalent, with its 4f electrons held in the core, so their moment and levels are left out. Its PAW file is pslibrary's, regenerated with an added f projector that was set by agreement with VASP.", "Sm's empty 4f level may really lie below the conduction band, and narrow the gap.", "A partly filled 5f shell has several states in r²SCAN, and a calculation can end in one that is up to 0.1 eV per atom above the lowest, with another gap and another ranking of the magnetic orders.", "The ground state's moments on neptunium are the spins alone, without the orbital moments that spin–orbit coupling brings. The real moments on neptunium, and their order, may be quite different, or they may vanish.", "r²SCAN puts the filled 5f levels of neptunium too high and the empty ones too low, so the real gap may be much wider than r²SCAN's.", "With spin–orbit coupling a gap in r²SCAN+rVV10 is usually too narrow, so it needn't be nearer the real one than the gap without.", "The ground state's values with spin–orbit coupling are our DFT code's without it, plus the changes that VASP finds in r²SCAN, since our DFT code can't add it with our PAW files that hold 4f electrons in the core.", "r²SCAN+rVV10 can choose the wrong magnetic order, or give one to a crystal that really has none."], "caution": "Some of these results are doubtful; see the notes after them.", "values": {"electron_mass_mₑ": 0.56, "electron_masses_by_direction_mₑ": {"in the ab plane": 0.49, "along c": 0.77}, "electron_density_of_states_mass_mₑ": 0.59, "effective_density_of_conduction_states_at_300_K_per_cm3": 1.1e+19, "distance_to_the_next_conduction_band_of_its_spin_eV": 0.01, "distance_to_the_conduction_bottom_of_the_other_spin_eV": 0.12, "hole_mass_mₑ": 2.2, "hole_masses_by_direction_mₑ": {"in the ab plane": 1.5, "along c": 34}, "hole_density_of_states_mass_mₑ": 2.7, "effective_density_of_valence_states_at_300_K_per_cm3": 1.1e+20, "distance_to_the_next_valence_band_of_its_spin_eV": 0.0, "distance_to_the_valence_top_of_the_other_spin_eV": 1.71}, "structure": {"cell": {"a": 8.241, "c": 21.808}, "sites": [["K", "3a", 0, 0, 0], ["K", "9e", 0.5, 0, 0], ["Sm", "9d", 0.5, 0, 0.5], ["Np", "3b", 0, 0, 0.5], ["S", "6c", 0, 0, 0.2362], ["S", "18h", 0.1673, 0.8327, 0.5693]], "relaxed_in": "r²SCAN+rVV10", "starting_structure": "a calculated one from the Alexandria database"}, "ground_state": {"method": "r²SCAN+rVV10", "program": "our DFT code", "energy_above_hull_meV_per_atom": 0, "magnetic_order_without_4f_moments": "ferromagnetic", "kind_of_order_is_decided_in_this_method": false}, "notes_on_the_results": {"notes": ["Two bands of one spin meet at the valence top, to within 5 meV.", "The gap of these bands, 0.90 eV, is well under HSE06's, 1.83, so their edges may be other states than the real ones, or have other shapes.", "The remaining notes are on the crystal's structure and ground state.", "The magnetic order is undecided, since the lowest states are too close to rank with confidence.", "The gap depends on the order: in r²SCAN+rVV10 and on the same k-points, another state, with opposed spins and no net moment, has a gap that is 0.08 eV wider.", "The ground state's band edges weren't searched for again with spin–orbit coupling, so its gap with that may be too wide."]}, "run_times": {"this_property": ["Our DFT code, r²SCAN+rVV10 single point with band energies, 6 runs (16 atoms, 98 k-points, spin-polarised): from 24 s (bands at 19 k-points) to 91 s (bands at 188 k-points) on 16 vCPUs, summing to 6.1 min.", "BoltzTraP2, band interpolation and Boltzmann transport (16 atoms, 10 bands, 551 irreducible k-points): 12 s on 4 vCPUs (AMD EPYC).", "Together these used 98 vCPU-minutes."]}}